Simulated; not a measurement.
{"film": "ZrAl3", "face": "D0₂₃-ZrAl₃(110)", "precursor": "ZrBr4", "co_reactants": ["Al(N(CH3)2)3", "H2"], "about": "A calculated cycle of thermal atomic layer deposition (ALD), in growth on one face of the film itself, so it says nothing of nucleation on another material. Its values are calculated, and use a measurement only where they say so. The precursor and the process may never have been tried, and volatility wasn't calculated. * marks an adsorbed species, (g) a gas and (s) a solid. Formulas show which atoms are joined, and no multiple bonds.", "caveat": "In rev-vdW-DF2's tests of this slab with Cl, CO and an adatom, a finer k-mesh than the energies' moved an energy of adsorption by up to 0.03 eV (1.9%), a wider cell (where the site was the same) by 0.01 eV (0.7%), and more held layers by 0.05 eV (3.6%), where the percentages are of those energies' mean size. The film is taken to be this form of the crystal, though it may grow in another, or be amorphous.", "series": ["Thermal ALD on D0₂₃-ZrAl₃(110) with Al(N(CH3)2)3 and then H2, in which the metal's precursor changes", "Thermal ALD on D0₂₃-ZrAl₃(110) from ZrBr4, in which the co-reactant changes", "Thermal ALD from ZrBr4 and Al(N(CH3)2)3 and then H2, in which the film or its face changes"], "conditions": "ZrBr4 at 10 Pa for 2 s, then Al(N(CH3)2)3 at 100 Pa for 10 s, then H2 at 100 Pa for 10 s, each followed by 5 s in vacuum. Single Al(N(CH3)2)3 units are in equilibrium with larger molecules, which are taken to land as such units with no barrier.", "method": {"slab": "The slab was cut from the crystal at rev-vdW-DF2's lattice (a = 4.007, c = 17.296 Å), and is 8.6 Å thick, with its lowest 57% of atoms held and Al outermost. In rev-vdW-DF2 it had the lowest surface energy of 26 endings of 5 low-index faces that aren't polar, each in its smallest cell, at chemical potentials midway between those of the film's equilibria with its two neighbouring solids.", "dft": "Plane-wave PAW DFT in our DFT code. Each adsorbed fragment and each step was calculated alone on a slab about 11 to 14 Å wide. Learned potentials proposed poses and paths, and rev-vdW-DF2 gave the structures and the adsorbates' harmonic vibrations. r²SCAN+rVV10, optB88-vdW and RPBE are single points on those. optB88-vdW is close kin to rev-vdW-DF2, so their agreement shows little. RPBE has no dispersion, and can leave a molecule unbound on those structures, which acts as a false barrier to its landing, so its kinetics means little for bulky precursors.", "network": "The steps were listed by rule: the loss of each ligand, the scissions of small fragments, chosen transfers of H and of ligands, and the ways to volatile products. A step outside that list may be faster. A metal complex or silane that any of our cycles doses is taken only in the pose in which it lands, even where a step makes it on the face. Some have a form that is lower by 0.2 to about 2 eV, so such a step can be far too slow. A larger ligand breaks down only by the one or two routes that a rough search with the learned potential PET-MAD found easiest, and takes H in one order. That choice matters: for one Ru precursor, adding other cycles' carbon fragments cut the growth 7 to 600 times, and the precursor's own deposition thousands of times. The co-reactant by itself runs on all this cycle's steps, which depend on the precursor's ligands, so its own deposit, and whether growth counts as self-limited, can differ greatly between cycles on one face.", "rates": "Harmonic transition-state theory, on the adsorbates' own modes less a saddle's lowest, with those under 50 cm⁻¹ raised to that, and ideal gases with their full entropy. There's no tunnelling, and equivalent paths count once. Diffusion and a molecule's landing in its adsorbed state are assumed to have no barrier. An atom joins or leaves a solid, with no barrier, as a bare adatom. On a flat face a lone one usually lies well above the solid, so the last ligand may leave more easily at a real step or island. A metal atom can also do so with one of the face's O, as at a kink, and in a further run with one halogen. Either can give etching, which may or may not be real. Where DFT's layers of a compound film's own elements, or of Al or Zn, gather into islands, atoms also pass straight between those and the solids, which can speed etching as well as growth, though a step's values are a lone adatom's. Other atoms first have to leave theirs.", "simulation": "Our own mean-field rate equations, with 15 sites a nm² and nothing fitted to measurements, ran from the clean face for up to 100 cycles. Residues can go on building up for thousands, so even a growth that isn't marked as still changing may later fall, or stop. By-products never return, one with a metal, Si or B but no C or H leaves no faster than its vapour pressure in that functional allows (where it isn't also a reactant, and the calculated solids and 100 Pa of O2 can make it up; RPBE's is often many powers of ten above the others', and can give false etching), and the face keeps its structure. In a cycle, residues stay on top and block the face, and a solid that their chemical potentials favour is only noted. The precursor was also run by itself, on the steps that all its cycles on this face share, and once more with its metal's carbides, nitrides, oxides and phosphides free to grow and one atomic layer of the film within reach. Any carbon of its own can also become graphite, with no barrier, in a third such run, and in no other. In those three its own O, and its N except on a nitride, are crowded as its other fragments are. No other solid has a surface of its own, so the model can miss the growth of an oxide that ends a real window. The cycles ended sooner only where they repeated exactly, or were very slow to integrate. Any others are marked as still changing if their deposit varied by over 5% plus 0.005 atoms a nm² in the last 30, unless they swing. A swing's mean can depend on the time steps. The metal and each calculated compound of the film's two elements can grow, with no barrier to nucleation or to mixing, though a bare metal atom reaches a compound only through its pure solid, and one atomic layer of the earlier film can react in each cycle, or in the whole of a reactant's run by itself. Many windows rest on that depth. Bare foreign adatoms that are under 1e-20 a site name no solid, unless the face also holds islands of them, or bare carbon chains.", "crowding": "A fragment's binding weakens as in DFT's layers of it, or of one with the same two or more atoms other than H, and steeply beyond the densest, which a small cell can make too sharp for a large ligand. Any other, and NH3, is raised by the layer's spreading pressure times its van der Waals footprint, and if it's volatile by at most its binding. Any attraction in DFT's layers is left out, unless single atoms gather into islands. A gas with a calculated vapour pressure counts as volatile above 1e-4 Pa, a sharp switch that can itself start or stop the growth. Only this cycle's own layers lend their curves, so another cycle on this face may crowd the same fragment differently. A molecule that may lie on top of the layer takes almost no room, so one that evaporates slowly can pile up past a layer. A metal complex's saddle is raised as its reactants are, and any other by the mean of its two sides. There are no hydrogen bonds between unlike species, so NH3 and H2O are hindered too much. In 5678 of our rev-vdW-DF2 calculations of a fragment or a saddle in a layer of another, made after this rule was chosen, the mean rise was 0.52 eV, and 0.80 eV by this rule, whose mean error was 0.50 eV (77% of the rises' mean size). 40% of those layers were of O, CO, Cl or F, and 75% on pure metals. A full layer can jam, since a step's products need their whole size in it, which can give a false lack of growth. Growth can be very sensitive to those sizes: making one residue 7% smaller cut one cycle's a hundredfold, and giving fragments that differ only in H their own sizes, in place of one, moved some onsets by over 200 K, in several functionals alike. The model also assumes that H crowds only H, that bare metal atoms crowd only each other, that a co-reactant's own O, N, halogen, Si, B, Al or Zn species crowd only each other (but for O beside a halide or oxide precursor), and that all the rest crowd each other. In DFT's layers those groups do crowd each other. The assumption stands in for a real layer's defects and for reactions on top of it, so the groups' amounts can add up to more than a real face holds. One further run has a single group. Where a layer was calculated in two cells, and its lone fragment binds more strongly in the wider one than in the narrower, that gain is left out, as is any smaller repulsion."}, "checks_against_measurements": ["This model missed our pass mark against published processes (70% of each outcome right, and temperatures within 50 K, better than guessing their median and 75% in order). So did an earlier version, whose cases guided its changes. It ran at its own doses, on flat faces, and is fitted to no case, but wasn't built blind to any. Growth counted, self-limited or not, at any temperature that the paper tried, unless one foreign solid stayed favoured. The figures are rev-vdW-DF2's. Its new cases are too few for a pass. Of 6 processes that grew the metal, it grew it in 3, but all of those are just old cases with one more dose. In 6 that grew an oxide or a nitride, it grew no metal, but nothing else either. For 7 precursors, its temperatures of decomposition were a mean 219 K from the published ones (42% of the absolute temperature; +162 K with its sign), or 120 K (23%; +40 K) if their carbon can become graphite, against 85 K for guessing their median. Many of the published ones are only upper bounds, and one is disputed. On the old cases, which are no test of the changes, it grew the metal in 19 of the 24 that did (RPBE in 4, and rev-vdW-DF2 in 2 if every adsorbate crowds every other), and wrongly in 3 of the 11 that didn't. It was off by 78 K (16%; +58 K) in 18 lowest reported temperatures of growth, against 47 K for guessing, and by 267 K (50%; +255 K) in 8 of decomposition, or 126 K (24%; +37 K) with graphite, against 86 K. Temperatures outside 50 to 650 °C count as those ends, and without graphite 9 of the 15 precursors didn't decompose below 650 °C. Most of the processes that grew the metal burn the ligands of Ru, Rh or Ir, and none confirms the model's growth from a chloride, or of a silicide or an aluminide.", "The model also missed our pass mark on published processes for Co, Cu, Ni, Pt, W and four nitrides, with no silicide or aluminide among them. They were listed beforehand, but the model was then changed after runs on closely related cycles, and a few weren't calculated. In rev-vdW-DF2 it grew the metal in 13 of 15 that did (7 if every adsorbate crowds every other, and 4 in RPBE), though two of those were only a Cu precursor's own decomposition. The count stayed at 13 until more of nitrogen's steps were added, which made it 14, but that came after these results had been seen, so the gain is no test. It grew the metal in just 2 of 12 more that had been set aside as poorer tests. It grew a conducting nitride in 2 of 10 that did, and only from 450 °C. Of 28 that gave an oxide, another nitride or nothing, it wrongly grew the conductor in 11 (4 with that crowding), and nothing in 14. With O₂ or O₃ as the only co-reactant, all 12 processes of Co, Cu, Ni and W really gave oxides, but it gave the metal in 7. It was off by a mean 122 K (23% of the absolute temperature; +89 K with its sign) in 11 lowest reported temperatures of growth, most of all on the nitrides, against 79 K for guessing their median. In 11 temperatures of decomposition, many only bounds and none on Cu or Ni, it was off by 264 K (51%; +264 K), or 135 K (26%; +84 K) with graphite, against 66 K. Those figures count as 650 °C the 2 that didn't grow below that, and the 7 that didn't decompose (1 with graphite).", "Against the tabulated enthalpies of 26 whole reactions of 12 precursors (halides, carbonyls and RuO₄), for each molecule of precursor, the mean absolute error was 1.57 eV (47% of the mean size) in rev-vdW-DF2, 1.59 (47%) in r²SCAN+rVV10, 1.94 (57%) in optB88-vdW and 1.76 (52%) in RPBE. Every one was too far uphill in every method, so the methods' spread doesn't show this error. VASP repeated three of them in all but RPBE, and was a further 0.05 to 0.36 eV uphill (2% to 13% of the error). In rev-vdW-DF2, 93 differences between them of over 0.3 eV (5.1 on average) were 15% off, and 95% had the right sign. So rev-vdW-DF2 missed our pass mark (0.5 eV and 15%). For 3 that burn two precursors' ligands, the mean absolute error was 5.53 eV (8.9% of the mean size) in rev-vdW-DF2, 4.46 (7.1%) in r²SCAN+rVV10, 5.67 (9.1%) in optB88-vdW and 4.88 (7.8%) in RPBE. So rev-vdW-DF2 missed our pass mark (the same).", "Against 15 barriers of small molecules on Ru, Rh, Ir and NiAl, derived from measurements (three are those of functionals that match molecular beams, one of them RPBE), the mean absolute error was 0.41 eV (46% of the mean size) in rev-vdW-DF2, 0.50 (55%) in r²SCAN+rVV10, 0.35 (39%) in optB88-vdW and 0.16 (18%) in RPBE. On average rev-vdW-DF2 put the 7 from the gas 0.56 eV (77%) too low, the 5 splittings on the surface 0.29 eV (31%) too low and the 3 recombinations 0.28 eV (22%) too high. In rev-vdW-DF2, 29 differences between them of over 0.2 eV (0.87 on average) were 58% off, and 86% had the right sign. So rev-vdW-DF2 missed our pass mark (0.2 eV and 25%, with differences under 50% off and 85% right in sign). RPBE met it. Trends between faces are barely tested. No measured case had a halogen, a precursor or a large ligand, or was on Mo or a silicide.", "Against 9 binding energies of H, O and small molecules on Ru, Rh and Ir, derived from measurements, the mean absolute error was 0.33 eV (29% of the mean size) in rev-vdW-DF2, 0.49 (43%) in r²SCAN+rVV10, 0.33 (29%) in optB88-vdW and 0.29 (25%) in RPBE. In rev-vdW-DF2, all of them were too strong. RPBE's error is mostly that of NH₃ and two alkanes, which it binds too weakly or not at all. In rev-vdW-DF2, 7 differences between them of over 0.2 eV (0.61 on average) were 25% off, and 100% had the right sign. So rev-vdW-DF2 missed our pass mark (0.2 eV and 25%, with differences under 50% off and 85% right in sign). Trends between faces are barely tested. No measured case had a halogen, a precursor or a large ligand, or was on Mo or a compound."], "this_network": {"fragments": 67, "steps": {"with a saddle": 108, "with an estimated top": 2, "dropped, since a fragment of theirs falls apart by itself": 1}, "layers": 15}, "how_steps_are_given": "Each functional's list is the reaction energy and the barrier (electronic, in eV), and log10 of the rate constant per second at 200, 300 and 400 °C. All are for the bare face, and count from reactants that lie apart, so crowding changes them. A rate is the constant times each reactant's coverage, and a landing's is for one site at its dose's pressure. The bonds and the prefactor are rev-vdW-DF2's, and the prefactor goes with the electronic barrier at 300 °C. The lists of fastest steps rank only scissions, chosen transfers and desorption, and not additions or most other reverse steps, which may be faster.", "cycle": {"simulation": "rev-vdW-DF2's at 275 °C", "outcome": "self-limited growth, with solid AlN favoured", "its last cycle's balance for each Zr atom, to two figures, without traces but with side reactions, which an endless supply of gas can make huge": "0.68 [Al(N(CH3)2)3]2(g) + 47 Al(N(CH3)2)3(g) + ZrBr4(g) → ZrAl3(s) + 0.55 Al(N(CH3)2)2Br(g) + 43 AlH(N(CH3)2)2(g) + 0.32 Al(N(CH3)2)Br2(g) + 0.9 AlBr3(g) + 0.12 AlBr(g) + 55 CH3NCH2(g) + 0.17 C2H4(g) + 0.66 C2H2(g) + 1.7 HCN(g) + 8.9 H2(g)", "route": "One closed route along that cycle's net flows, for one unit of ZrAl3. Others run beside it, so its net reaction needn't be the balance. On balance this route takes up no H2.", "net": {"reaction": "13/3 Al(N(CH3)2)3(g) + ZrBr4(g) → ZrAl3(s) + 4/3 AlBr3(g) + 13 CH3NCH2(g) + 13/2 H2(g)", "electronic energy, and free energy at 200, 300 and 400 °C with each gas at 1 bar, in eV": {"rev-vdW-DF2": [18.41, 5.03, 2.72, 0.4], "r²SCAN+rVV10": [20.19, 6.82, 4.51, 2.19], "optB88-vdW": [19.07, 5.7, 3.39, 1.07], "RPBE": [14.9, 1.52, -0.79, -3.11]}, "agreement": "The functionals disagree on the sign at 300 °C, where they differ by up to 5.30 eV, or 186% of its mean size."}, "doses": [{"dose": "ZrBr4", "sum": "ZrBr4(g) + 13/3 Al* → ZrAl3(s) + 4/3 AlBr3(g)", "steps": [{"step": "ZrBr4(g) → ZrBr4*", "rev-vdW-DF2": [-2.52, 0.0, 3.6, 3.6, 3.5], "r²SCAN+rVV10": [-2.67, 0.0, 3.6, 3.6, 3.5], "optB88-vdW": [-2.5, 0.0, 3.6, 3.6, 3.5], "RPBE": [-1.15, 0.0, 3.6, 3.6, 3.5]}, {"step": "ZrBr4* → ZrBr3* + Br*", "rev-vdW-DF2": [0.32, 0.79, 4.7, 6.1, 7.2], "r²SCAN+rVV10": [0.4, 0.94, 3.1, 4.8, 6.0], "optB88-vdW": [0.33, 0.76, 5.0, 6.4, 7.4], "RPBE": [0.18, 0.62, 6.4, 7.6, 8.4], "bonds_at_the_saddle": "Zr–Br 5.63 Å", "log10_prefactor": 13.1}, {"step": "ZrBr3* → ZrBr2* + Br*", "rev-vdW-DF2": [-0.26, 0.27, 9.8, 10.3, 10.7], "r²SCAN+rVV10": [-0.3, 0.29, 9.7, 10.2, 10.6], "optB88-vdW": [-0.25, 0.27, 9.9, 10.4, 10.7], "RPBE": [-0.43, 0.19, 10.7, 11.1, 11.3], "bonds_at_the_saddle": "Zr–Br 3.41 Å", "log10_prefactor": 12.7}, {"step": "ZrBr2* → ZrBr* + Br*", "rev-vdW-DF2": [0.09, 0.6, 5.7, 6.9, 7.7], "r²SCAN+rVV10": [0.1, 0.68, 5.0, 6.2, 7.1], "optB88-vdW": [0.09, 0.59, 5.9, 7.0, 7.8], "RPBE": [-0.03, 0.53, 6.6, 7.5, 8.2], "bonds_at_the_saddle": "Zr–Br 3.77 Å", "log10_prefactor": 12.2}, {"step": "ZrBr* → Zr* + Br*", "rev-vdW-DF2": [0.72, 1.14, 0.3, 2.4, 3.9], "r²SCAN+rVV10": [0.74, 1.23, -0.6, 1.6, 3.2], "optB88-vdW": [0.75, 1.13, 0.4, 2.5, 4.0], "RPBE": [0.8, 1.19, -0.2, 2.0, 3.5], "bonds_at_the_saddle": "Zr–Br 3.70 Å", "log10_prefactor": 12.4}, {"step": "Al* + Br* → AlBr*", "times": "4/3", "rev-vdW-DF2": [0.38, 0.61, 5.9, 7.0, 7.8], "r²SCAN+rVV10": [0.34, 0.7, 5.0, 6.3, 7.2], "optB88-vdW": [0.37, 0.59, 6.1, 7.2, 8.0], "RPBE": [0.3, 0.61, 5.9, 7.0, 7.8], "bonds_at_the_saddle": "Al–Br 2.96 Å", "log10_prefactor": 12.4}, {"step": "AlBr* + Br* → AlBr2*", "times": "4/3", "rev-vdW-DF2": [-0.08, 0.15, 10.9, 11.2, 11.4], "r²SCAN+rVV10": [-0.01, 0.24, 9.9, 10.3, 10.7], "optB88-vdW": [-0.09, 0.14, 11.0, 11.2, 11.4], "RPBE": [0.01, 0.21, 10.2, 10.6, 10.9], "bonds_at_the_saddle": "Al–Br 3.03 Å", "log10_prefactor": 12.5}, {"step": "AlBr2* + Br* → AlBr3*", "times": "4/3", "rev-vdW-DF2": [0.12, 0.14, 10.7, 11.0, 11.1], "r²SCAN+rVV10": [0.1, 0.14, 10.7, 11.0, 11.2], "optB88-vdW": [0.11, 0.13, 10.8, 11.0, 11.2], "RPBE": [0.21, 0.23, 9.8, 10.2, 10.5], "bonds_at_the_saddle": "Al–Br 2.92 Å", "log10_prefactor": 12.2}, {"step": "AlBr3* → AlBr3(g)", "times": "4/3", "rev-vdW-DF2": [2.38, 2.38, -7.9, -3.7, -0.7], "r²SCAN+rVV10": [2.46, 2.46, -8.8, -4.4, -1.4], "optB88-vdW": [2.33, 2.33, -7.4, -3.3, -0.4], "RPBE": [1.45, 1.45, 2.0, 4.5, 6.2], "log10_prefactor": 17.2}, {"step": "Zr* → Zr(s)", "reaction_energy_eV": {"rev-vdW-DF2": -0.55, "r²SCAN+rVV10": -0.43, "optB88-vdW": -0.56, "RPBE": -0.34}}, {"step": "1/3 Zr(s) + Al* → 1/3 ZrAl3(s)", "times": "3", "reaction_energy_eV": {"rev-vdW-DF2": -0.68, "r²SCAN+rVV10": -0.76, "optB88-vdW": -0.66, "RPBE": -0.64}}]}, {"dose": "Al(N(CH3)2)3", "sum": "13/3 Al(N(CH3)2)3(g) → 13/3 Al* + 13 CH3NCH2(g) + 13/2 H2(g)", "steps": [{"step": "Al(N(CH3)2)3(g) → Al(N(CH3)2)3*", "times": "13/3", "rev-vdW-DF2": [-2.89, 0.0, 1.7, 3.3, 4.4], "r²SCAN+rVV10": [-3.07, 0.0, 0.6, 2.4, 3.6], "optB88-vdW": [-2.92, 0.0, 1.0, 2.7, 3.9], "RPBE": [-1.16, 0.0, 4.8, 4.8, 4.7]}, {"step": "Al(N(CH3)2)3* → Al(N(CH3)2)2* + N(CH3)2*", "times": "13/3", "rev-vdW-DF2": [-0.73, 0.57, 6.3, 7.3, 8.1], "r²SCAN+rVV10": [-0.74, 0.62, 5.8, 6.9, 7.7], "optB88-vdW": [-0.65, 0.61, 5.8, 7.0, 7.8], "RPBE": [-0.89, 0.6, 6.0, 7.1, 7.9], "bonds_at_the_saddle": "Al–N 2.85 Å", "log10_prefactor": 12.4}, {"step": "Al(N(CH3)2)2* → Al(N(CH3)2)* + N(CH3)2*", "times": "13/3", "rev-vdW-DF2": [0.03, 0.88, 4.6, 6.2, 7.3], "r²SCAN+rVV10": [-0.01, 0.99, 3.3, 5.1, 6.4], "optB88-vdW": [0.06, 0.87, 4.7, 6.3, 7.4], "RPBE": [0.03, 0.84, 5.0, 6.5, 7.6], "bonds_at_the_saddle": "Al–N 3.17 Å", "log10_prefactor": 13.9}, {"step": "Al(N(CH3)2)* → Al* + N(CH3)2*", "times": "13/3", "rev-vdW-DF2": [-0.59, 0.61, 7.8, 8.9, 9.6], "r²SCAN+rVV10": [-0.6, 0.76, 6.2, 7.6, 8.6], "optB88-vdW": [-0.57, 0.59, 8.0, 9.1, 9.8], "RPBE": [-0.58, 0.48, 9.1, 10.0, 10.6], "bonds_at_the_saddle": "Al–N 3.12 Å", "log10_prefactor": 14.2}, {"step": "N(CH3)2* → CH3NCH2* + H*", "times": "13", "rev-vdW-DF2": [0.98, 1.55, -1.7, 1.0, 2.8], "r²SCAN+rVV10": [1.07, 1.67, -3.0, -0.1, 1.9], "optB88-vdW": [0.95, 1.49, -1.1, 1.4, 3.3], "RPBE": [1.18, 1.46, -0.7, 1.8, 3.5], "bonds_at_the_saddle": "C–H 2.05 Å", "log10_prefactor": 14.6}, {"step": "CH3NCH2* → CH3NCH2(g)", "times": "13", "rev-vdW-DF2": [1.59, 1.59, 1.7, 4.6, 6.5], "r²SCAN+rVV10": [1.68, 1.68, 0.8, 3.8, 5.9], "optB88-vdW": [1.64, 1.64, 1.2, 4.1, 6.2], "RPBE": [0.67, 0.67, 11.6, 12.7, 13.1], "log10_prefactor": 18.6}, {"step": "2 H* → H2*", "times": "13/2", "note": "Its top is the highest of several saddles.", "rev-vdW-DF2": [0.5, 1.0, 2.9, 4.7, 6.0], "r²SCAN+rVV10": [0.6, 1.1, 1.8, 3.8, 5.2], "optB88-vdW": [0.48, 1.07, 2.1, 4.1, 5.5], "RPBE": [0.38, 1.03, 2.6, 4.5, 5.8], "bonds_at_the_saddle": "H–H 1.08 Å", "log10_prefactor": 13.5}, {"step": "H2* → H2(g)", "times": "13/2", "rev-vdW-DF2": [0.06, 0.06, 11.4, 11.4, 11.3], "r²SCAN+rVV10": [0.05, 0.05, 11.5, 11.4, 11.4], "optB88-vdW": [0.07, 0.07, 11.3, 11.3, 11.2], "RPBE": [-0.01, 0.0, 12.1, 11.9, 11.8], "log10_prefactor": 11.9}]}]}, "competing_reactions": {"fastest_steps_of_each_reactant_and_ligand": {"ZrBr4*": [{"step": "Al(N(CH3)2)2* + ZrBr4* → Al(N(CH3)2)2Br* + ZrBr3*", "rev-vdW-DF2": [0.32, 0.6, 6.4, 7.5, 8.3], "r²SCAN+rVV10": [0.34, 0.67, 5.6, 6.8, 7.7], "optB88-vdW": [0.27, 0.56, 6.7, 7.8, 8.5], "RPBE": [0.38, 0.67, 5.6, 6.9, 7.7], "bonds_at_the_saddle": "Zr–Br 4.24 Å, Al–Br 3.04 Å", "log10_prefactor": 12.7}, {"step": "ZrBr4* → ZrBr3* + Br*", "values": "as above"}, {"step": "ZrBr4* + Al* → ZrBr3* + AlBr*", "note": "Its top is the highest of several saddles.", "rev-vdW-DF2": [0.71, 0.91, 3.1, 4.8, 6.0], "r²SCAN+rVV10": [0.74, 1.03, 1.9, 3.8, 5.1], "optB88-vdW": [0.7, 0.94, 2.8, 4.6, 5.8], "RPBE": [0.47, 0.85, 3.8, 5.4, 6.5], "bonds_at_the_saddle": "Zr–Br 3.49 Å, Br–Al 2.36 Å", "log10_prefactor": 12.8}, {"step": "ZrBr4* → ZrBr4(g)", "rev-vdW-DF2": [2.52, 2.52, -8.4, -3.9, -0.8], "r²SCAN+rVV10": [2.67, 2.67, -10.0, -5.2, -1.9], "optB88-vdW": [2.5, 2.5, -8.2, -3.7, -0.6], "RPBE": [1.15, 1.15, 6.3, 8.2, 9.5], "log10_prefactor": 18.3}], "Al(N(CH3)2)3*": [{"step": "Al(N(CH3)2)3* → Al(N(CH3)2)2* + N(CH3)2*", "values": "as above"}, {"step": "Al(N(CH3)2)3* + ZrBr4* → Al(N(CH3)2)3Br* + ZrBr3*", "rev-vdW-DF2": [0.85, 1.38, -1.4, 1.2, 3.0], "r²SCAN+rVV10": [0.93, 1.44, -2.1, 0.7, 2.6], "optB88-vdW": [0.78, 1.28, -0.4, 2.0, 3.7], "RPBE": [0.93, 1.2, 0.5, 2.7, 4.3], "bonds_at_the_saddle": "Zr–Br 5.14 Å, Al–Br 3.13 Å", "log10_prefactor": 13.3}, {"step": "Al(N(CH3)2)3* → Al(N(CH3)2)3(g)", "rev-vdW-DF2": [2.89, 2.89, -10.4, -5.2, -1.5], "r²SCAN+rVV10": [3.07, 3.07, -12.2, -6.7, -2.8], "optB88-vdW": [2.92, 2.92, -10.7, -5.4, -1.7], "RPBE": [1.16, 1.16, 8.1, 10.1, 11.5], "log10_prefactor": 20.3}], "H2*": [{"step": "H2* → H2(g)", "values": "as above"}, {"step": "H2* → 2 H*", "note": "Its top is the highest of several saddles.", "rev-vdW-DF2": [-0.5, 0.49, 5.4, 6.1, 6.6], "r²SCAN+rVV10": [-0.6, 0.51, 5.2, 6.0, 6.5], "optB88-vdW": [-0.48, 0.59, 4.4, 5.3, 5.9], "RPBE": [-0.38, 0.65, 3.7, 4.7, 5.4], "bonds_at_the_saddle": "H–H 1.08 Å", "log10_prefactor": 10.4}, {"step": "H2* + Br* → HBr* + H*", "rev-vdW-DF2": [1.4, 1.53, -5.8, -3.0, -1.2], "r²SCAN+rVV10": [1.46, 1.61, -6.6, -3.8, -1.8], "optB88-vdW": [1.45, 1.59, -6.4, -3.6, -1.6], "RPBE": [1.44, 1.6, -6.4, -3.6, -1.7], "bonds_at_the_saddle": "H–H 1.73 Å, H–Br 1.47 Å", "log10_prefactor": 10.4}], "N(CH3)2*": [{"step": "N(CH3)2* → CH3NCH2* + H*", "values": "as above"}, {"step": "N(CH3)2* → CH3N* + CH3*", "rev-vdW-DF2": [-0.1, 2.13, -7.3, -3.5, -0.8], "r²SCAN+rVV10": [-0.07, 2.31, -9.1, -5.0, -2.1], "optB88-vdW": [-0.21, 2.08, -6.7, -3.0, -0.4], "RPBE": [-0.07, 2.15, -7.4, -3.6, -0.9], "bonds_at_the_saddle": "N–C 2.25 Å", "log10_prefactor": 15.3}]}, "the_precursor_alone": {"about": "One dose and purge of the precursor on the clean face at 400 °C, in rev-vdW-DF2's simulation.", "gases_given_off_less_taken_up_per_nm2": {"ZrBr4(g)": -1.2, "AlBr3(g)": 0.87, "AlBr(g)": 0.32}, "left_on_each_nm2": {"Br*": 1.8}, "one_of_its_routes": "2 ZrAl3(s) + ZrBr4(g) → 3 ZrAl2(s) + 4 Br*", "steps": [{"step": "ZrBr4(g) → ZrBr4*", "values": "as above"}, {"step": "ZrBr4* → ZrBr3* + Br*", "values": "as above"}, {"step": "ZrBr3* → ZrBr2* + Br*", "values": "as above"}, {"step": "ZrBr2* → ZrBr* + Br*", "values": "as above"}, {"step": "ZrBr* → Zr* + Br*", "values": "as above"}, {"step": "Zr* → Zr(s)", "values": "as above"}, {"step": "ZrAl3(s) → ZrAl2(s) + Al*", "times": "2", "reaction_energy_eV": {"rev-vdW-DF2": 0.38, "r²SCAN+rVV10": 0.33, "optB88-vdW": 0.37, "RPBE": 0.32}}, {"step": "1/2 Zr(s) + Al* → 1/2 ZrAl2(s)", "times": "2", "reaction_energy_eV": {"rev-vdW-DF2": -0.83, "r²SCAN+rVV10": -0.98, "optB88-vdW": -0.8, "RPBE": -0.8}}]}, "by_thermodynamics": {"about": "Each reactant's most favourable overall reaction by itself or with the film, whatever its rate, among the calculated solids and this network's gases, by rev-vdW-DF2's free energy at 300 °C.", "ZrBr4": "none", "Al(N(CH3)2)3": {"reaction": "60/13 ZrAl3(s) + [Al(N(CH3)2)3]2(g) → 32/13 Al4C3(s) + 6 AlN(s) + 60/13 ZrC(s) + 18 H2(g)", "electronic energy, and free energy at 200, 300 and 400 °C with each gas at 1 bar, in eV": {"rev-vdW-DF2": [-12.5, -25.34, -27.14, -29.0], "r²SCAN+rVV10": [-13.19, -26.04, -27.84, -29.7], "optB88-vdW": [-15.01, -27.85, -29.66, -31.51], "RPBE": [-6.61, -19.45, -21.25, -23.11]}, "agreement": "The functionals agree on the sign at 300 °C, where they differ by up to 8.41 eV, or 32% of its mean size."}, "H2": "none"}, "decomposition_in_the_gas": {"method": "Single points in Gaussian bases in our DFT code, on PBE0-D3(BJ) structures, for the single steps that a search with the learned potential OrbMol-v2 found likeliest. Saddles have transition-state theory's rates, and bonds that break without one a ceiling, from rejoining at every collision. The rates are for 10 Pa of the vapour in 100 Pa of N2, and are forward ones alone, so less is lost where the products rejoin. Surfaces, chains and routes of several steps aren't counted, and can be far faster. Against 5 measured rates of silanes' and aluminium alkyls' eliminations at high pressure, the rates were off by a mean factor of 18.1 in ωB97M-V, 19.8 in PBE0-D3(BJ) and 86.0 in r²SCAN-D4. As free-energy barriers, in ωB97M-V, 8 differences between them of over 0.2 eV (0.68 on average) were 29% off, and 100% had the right sign. So ωB97M-V missed our pass mark (tenfold, with differences under 50% off and 85% right in sign). No transition metal's rate was checked, nor the slowing at low pressure. These rates aren't in the simulation.", "ZrBr4": {"fastest_at_400_°C": "ZrBr4 → ZrBr3 + Br", "log10 of a ceiling on the calculated channels' forward rate per second at 200, 300 and 400 °C": {"ωB97M-V": [-26.1, -18.9, -14.0], "PBE0-D3(BJ)": [-27.4, -20.0, -14.9], "r²SCAN-D4": [-28.3, -20.7, -15.5], "ωB97M(2)": [-27.6, -20.1, -15.0], "CCSD(T)": [-27.6, -20.1, -15.0]}}, "Al(N(CH3)2)3": {"fastest_at_400_°C": "Al(N(CH3)2)3 → AlH(N(CH3)2)2 + CH3NCH2", "doubts": ["These are the rates of the route through single Al(N(CH3)2)3 alone, and neither the vapour's rate nor a ceiling on it: at 300 °C it's mostly oligomers, which may decompose far faster by themselves.", "Some of these results are doubtful; see the notes after them."], "log10 of the calculated channels' forward rate per second at 200, 300 and 400 °C": {"ωB97M-V": [-10.5, -5.0, -1.2], "PBE0-D3(BJ)": [-9.6, -4.3, -0.5], "r²SCAN-D4": [-8.3, -3.2, 0.4], "ωB97M(2)": [-10.5, -5.0, -1.2], "CCSD(T)": [-10.8, -5.3, -1.4]}, "notes_on_the_results": {"doubts": ["The splitting of Al2(N(CH3)2)6 isn't counted as decomposition. In ωB97M-V, under 0.1% of the formula units in 10 Pa are single Al(N(CH3)2)3 at 100 °C, and 16.8% at 400 °C. The total lacks their reactions with each other, and the oligomers' own channels."]}}, "H2": {"fastest_at_400_°C": "H2 → 2 H", "log10 of a ceiling on the calculated channels' forward rate per second at 200, 300 and 400 °C": {"ωB97M-V": [-39.8, -31.6, -25.8], "PBE0-D3(BJ)": [-38.0, -30.1, -24.5], "r²SCAN-D4": [-39.4, -31.3, -25.6], "ωB97M(2)": [-39.8, -31.6, -25.8], "CCSD(T)": [-40.2, -31.9, -26.1]}}}}, "simulated_growth": {"about": "Simulated every 25 °C. Growth is the metal's atoms a nm² in the last cycle, and counts from 0.15. It's unlimited, as in chemical vapour deposition, if it's over 30 or if a dose of the precursor by itself still deposits over a quarter as much after 200 to 1,900 s of it, on the shared steps, which lack any traps or routes that this cycle's add. That deposit may then still be changing, by tenfold or more. What one reactant deposits otherwise is named at about that share, and etching is a net loss of the metal. Such rates assume an endless supply of gas. Self-limited growth needn't be saturated, since the cycle may clear the residues that stop a reactant by itself. A window is where growth is self-limited, the metal's share of the deposit is within 9 at.% of the film's, the precursor doesn't go on depositing with its residues, and no foreign solid is named. One is named only if it's favoured at the end of every dose (in unlimited growth, of the precursor's), among the elements and the incomplete set of compounds, nearly all binary, that were calculated. The face also has to hold over one atom a nm² of each of its foreign elements, even if only in whole ligands, so a solid may be favoured within a window too. Of several, the one that gains most for each of its atoms is named, though another may be more stable. Wherever growth passed those tests as self-limited, up to five cycles were also run with the precursor's dose 100 times as long, and likewise with that of any co-reactant with Al or Zn. The precursor's part of a deposit is its metal, and that co-reactant's is all the rest. Unless that part was then under 4.5 atoms a nm², or under 7.5 times the usual growth, whole runs followed with the dose 10 and 100 times as long, and one that swings gives its mean. A rise from one length to the next is steep if each usual dose's length adds over 0.15 atoms a nm², and over a quarter of the usual growth. Growth doesn't count as self-limited where that part passes 45 atoms a nm² (80 for the precursor on a metal, with a co-reactant of Si or B, or with one of Al or Zn where the precursor alone deposits under 0.15) with or after a steep rise, even if it then levels off. Where the hundredfold dose gave under 45, but over 13.5 and over 22.5 times the usual growth, a dose 1,000 times as long was run too, which counts only if its own rise is steep. All those runs start from the clean face, which a longer dose can poison sooner, so a rise can be missed. The amounts are given up to 400 °C, and not for the further runs. All four functionals put every checked deposition from a halide, a carbonyl or RuO4 too far uphill, by about half of its enthalpy's mean size, so a lack of growth, or etching, may be false even where they agree.", "doubt": "In rev-vdW-DF2 the equations couldn't be integrated at some temperatures up to 400 °C, which count as giving no growth. In rev-vdW-DF2 at 350 °C a dose converts or removes nearly all of the main solid in the one layer within reach, so with a deeper reach it might go on. Near or below the simulated amounts of N*, DFT's layers rebuild the face or react, so their saturation is unsure, and a real face may go on reacting.", "rev-vdW-DF2": {"outcomes": {"50 to 125 °C": "no growth of ZrAl3, with solid ZrN favoured", "150 to 175 °C": "no growth of ZrAl3, with solid ZrC favoured", "200 °C": "self-limited growth, off the film's composition, with solid ZrC favoured", "225 °C": "self-limited growth, with solid AlN favoured", "250 °C": "no growth of ZrAl3, with solid ZrN favoured", "275 °C": "self-limited growth, with solid AlN favoured", "300 °C": "growth, with solid AlN favoured; the deposit rises steeply with a longer dose of Al(N(CH3)2)3, to several layers", "325 °C": "growth, off the film's composition, with solid AlN favoured; the deposit rises steeply with a longer dose of Al(N(CH3)2)3, to several layers", "350 °C": "the cycles deposit an excess of the co-reactant's metal, off the film's composition, with solid AlN favoured; a dose converts or removes nearly all of the main solid within reach, so the amounts may depend on that assumed depth; the co-reactant by itself, from the clean face, goes on depositing its own metal", "375 to 525 °C": "the equations couldn't be integrated", "550 to 575 °C": "the cycles deposit an excess of the co-reactant's metal, off the film's composition, with solid AlN favoured; a dose converts or removes nearly all of the main solid within reach, so the amounts may depend on that assumed depth; the co-reactant by itself, from the clean face, goes on depositing its own metal", "600 to 650 °C": "the cycles deposit an excess of the co-reactant's metal, off the film's composition; a dose converts or removes nearly all of the main solid within reach, so the amounts may depend on that assumed depth; the co-reactant by itself, from the clean face, goes on depositing its own metal"}, "°C": [100, 150, 200, 250, 300, 350], "Zr in a cycle": [0.0064, 0.029, 0.21, 0, 1.7, 5.8], "Al in a cycle": [-0.0094, -0.018, 0.35, 0, 5.2, 110], "Zr from the precursor alone": [0, 0, 0, 0, 0, 0], "atoms from Al(N(CH3)2)3 alone, in one dose after a long exposure of the clean face": [0, 0, 0, -0.17, 0.011, 13], "atoms a nm² in a cycle with longer doses of Al(N(CH3)2)3": {"300 °C": {"times as long": [1, 10, 100], "Zr": [1.7, 2.6, 2.9], "Al": [5.2, 52, 180]}, "325 °C, where a longer dose's amounts are still changing": {"times as long": [1, 10, 100], "Zr": [4.2, 5.5, 5.3], "Al": [27, 150, 520]}}, "still_changing_in_the_last_cycle": "225 to 250 °C", "earlier_cycles_that_did_grow_where_the_last_doesn't,_if_ten_or_more": {"250 °C": 20}, "at_175_°C_where_the_cycles_give_no_growth": {"left_on_each_nm2": {"N(CH3)2*": 2.3, "Al(N(CH3)2)2*": 1.2, "Al(N(CH3)2)3*": 0.73, "CH2*": 0.13}, "most_limiting_step": "None was confirmed. Making N(CH3)2* → CH3NCH2* + H* ten times faster both ways raises the growth a few cycles later from 0.078 to 0.13, the most of 11 tried that pile up no residue, but that gain fades. Over the last 20 of 200 more cycles the mean growth is 0.11 with that haste, and 0.078 without. No other step was followed so long."}}, "r²SCAN+rVV10": {"outcomes": {"50 °C": "no growth of ZrAl3", "75 to 125 °C": "no growth of ZrAl3, with solid AlN favoured", "150 to 175 °C": "no growth of ZrAl3, with solid ZrN favoured", "200 to 225 °C": "no growth of ZrAl3, with solid ZrC favoured", "250 °C": "self-limited growth, with solid ZrC favoured", "275 °C": "no growth of ZrAl3, with solid AlN favoured; the co-reactant by itself, from the clean face, goes on depositing its own metal", "300 to 325 °C": "no growth of ZrAl3, with solid ZrN favoured", "375 °C": "the cycles deposit an excess of the co-reactant's metal, off the film's composition, with solid AlN favoured; a dose converts or removes nearly all of the main solid within reach, so the amounts may depend on that assumed depth", "400 to 425 °C": "the cycles deposit an excess of the co-reactant's metal, off the film's composition, with solid AlN favoured; a dose converts or removes nearly all of the main solid within reach, so the amounts may depend on that assumed depth; the co-reactant by itself, from the clean face, goes on depositing its own metal", "450 to 600 °C": "the equations couldn't be integrated", "625 to 650 °C": "the cycles deposit an excess of the co-reactant's metal, off the film's composition, with solid AlN favoured; a dose converts or removes nearly all of the main solid within reach, so the amounts may depend on that assumed depth; the co-reactant by itself, from the clean face, goes on depositing its own metal"}, "°C": [100, 150, 200, 250, 300, 350, 400], "Zr in a cycle": [0, 0.0089, 0.025, 0.21, 0, 2.6, 6.4], "Al in a cycle": [0, -0.011, 0.019, 0.44, 0, 12, 280], "Zr from the precursor alone": [0, 0, 0, 0, 0, 0, 0], "atoms from Al(N(CH3)2)3 alone, in one dose after a long exposure of the clean face": [0, 0, 0, 0.12, 0, 0, 91], "atoms a nm² in a cycle with longer doses of Al(N(CH3)2)3": {"250 °C, where a longer dose's amounts are still changing": {"times as long": [1, 10, 100], "Zr": [0.21, 0.32, 0.42], "Al": [0.44, 0.97, 4.8]}}, "still_changing_in_the_last_cycle": "275 °C", "earlier_cycles_that_did_grow_where_the_last_doesn't,_if_ten_or_more": {"225 °C": 10, "275 °C": 65, "300 °C": 47, "325 °C": 31}, "at_225_°C_where_the_cycles_give_no_growth": {"left_on_each_nm2": {"N(CH3)2*": 2.0, "Al(N(CH3)2)2*": 1.5, "Al(N(CH3)2)3*": 0.38, "CH2*": 0.16}, "most_limiting_step": "None was confirmed. Making N(CH3)2* → CH3NCH2* + H* ten times faster both ways raises the growth a few cycles later from 0.15 to 0.32, the most of 10 tried that pile up no residue, but that gain fades. Over the last 20 of 200 more cycles the mean growth is 0.17 with that haste, and 0.14 without. No other step was followed so long."}}, "optB88-vdW": {"outcomes": {"50 to 150 °C": "no growth of ZrAl3, with solid ZrN favoured", "175 °C": "self-limited growth, off the film's composition, with solid ZrC favoured", "200 to 225 °C": "self-limited growth, with solid ZrC favoured", "250 to 325 °C": "no growth of ZrAl3, with solid ZrN favoured", "350 °C": "self-limited growth, with solid AlN favoured", "375 °C": "growth, with solid AlN favoured; a dose converts or removes nearly all of the main solid within reach, so the amounts may depend on that assumed depth; the deposit rises steeply with a longer dose of Al(N(CH3)2)3, to several layers", "400 to 425 °C": "growth, with solid AlN favoured; a dose converts or removes nearly all of the main solid within reach, so the amounts may depend on that assumed depth; the co-reactant by itself, from the clean face, goes on depositing its own metal", "450 °C": "growth, off the film's composition, with solid AlN favoured; a dose converts or removes nearly all of the main solid within reach, so the amounts may depend on that assumed depth; the co-reactant by itself, from the clean face, goes on depositing its own metal", "475 to 625 °C": "the cycles deposit an excess of the co-reactant's metal, off the film's composition, with solid AlN favoured; a dose converts or removes nearly all of the main solid within reach, so the amounts may depend on that assumed depth; the co-reactant by itself, from the clean face, goes on depositing its own metal", "650 °C": "the cycles deposit an excess of the co-reactant's metal, off the film's composition; a dose converts or removes nearly all of the main solid within reach, so the amounts may depend on that assumed depth; the co-reactant by itself, from the clean face, goes on depositing its own metal"}, "°C": [100, 150, 200, 250, 300, 350, 400], "Zr in a cycle": [0, 0.035, 0.23, 0, 0, 2.5, 3.9], "Al in a cycle": [0, 0.038, 0.45, 0, 0, 7.5, 12], "Zr from the precursor alone": [0, 0, -0.0079, 0, 0, 0, 0], "atoms from Al(N(CH3)2)3 alone, in one dose after a long exposure of the clean face": [0, 0, 0.011, -0.32, 0, 0, 2.3], "atoms a nm² in a cycle with longer doses of Al(N(CH3)2)3": {"375 °C": {"times as long": [1, 10, 100], "Zr": [3.0, 3.4, 5.6], "Al": [9.0, 10, 94]}}, "still_changing_in_the_last_cycle": "225 to 250 °C", "earlier_cycles_that_did_grow_where_the_last_doesn't,_if_ten_or_more": {"250 °C": 24, "275 °C": 22, "300 °C": 14}, "at_150_°C_where_the_cycles_give_no_growth": {"left_on_each_nm2": {"N(CH3)2*": 3.7, "Al(N(CH3)2)2*": 0.73, "AlH(N(CH3)2)2*": 0.48, "Al(N(CH3)2)3*": 0.48}, "most_limiting_step": "None was confirmed. Making ZrBr* → Zr* + Br* ten times faster both ways raises the growth a few cycles later from 0.034 to 0.1, the most of 13 tried that pile up no residue, but that gain fades. Over the last 20 of 200 more cycles the mean growth is 0.041 with that haste, and 0.033 without. No other step was followed so long."}}, "RPBE": {"outcomes": {"50 °C": "no growth of ZrAl3", "75 to 150 °C": "no growth of ZrAl3, with solid ZrN favoured", "175 °C": "no growth of ZrAl3, with solid ZrC favoured", "200 to 300 °C": "growth; the co-reactant by itself, from the clean face, goes on depositing its own metal", "325 to 550 °C": "the cycles deposit an excess of the co-reactant's metal, off the film's composition; a dose converts or removes nearly all of the main solid within reach, so the amounts may depend on that assumed depth; the co-reactant by itself, from the clean face, goes on depositing its own metal", "575 to 650 °C": "the cycles deposit an excess of the co-reactant's metal; a dose converts or removes nearly all of the main solid within reach, so the amounts may depend on that assumed depth; the co-reactant by itself, from the clean face, goes on depositing its own metal"}, "°C": [100, 150, 200, 250, 300, 350, 400], "Zr in a cycle": [0.016, 0.017, 0.22, 0.22, 0.94, 6.6, 5.6], "Al in a cycle": [-0.018, 0.036, 0.47, 0.47, 2.8, 800, 960], "Zr from the precursor alone": [0, 0, 0.0066, 0, 0, -0.0076, "etches all within reach"], "atoms from Al(N(CH3)2)3 alone, in one dose after a long exposure of the clean face": [0, 0, 0.27, 0.76, 140, 640, 930], "still_changing_in_the_last_cycle": "300 to 325 °C", "where_the_film_loses_almost_only_Al,_which_can't_last": "50 to 75 °C", "at_175_°C_where_the_cycles_give_no_growth": {"left_on_each_nm2": {"N(CH3)2*": 1.4, "H*": 0.059}, "most_limiting_step": "N(CH3)2* → CH3NCH2* + H*, in the dose and purge of Al(N(CH3)2)3. Its barrier on the bare face is 1.46 eV. Made ten times faster both ways, it raises the growth a few cycles later from 0.098 to 0.19, the most of 10 tried that pile up no residue. Over the last 20 of 200 more cycles the mean growth is 0.21 with that haste, and 0.098 without."}}, "rev-vdW-DF2, if every adsorbate crowds every other": {"50 to 75 °C": "no growth of ZrAl3", "100 to 475 °C": "no growth of ZrAl3, with solid ZrN favoured", "500 °C": "self-limited growth, off the film's composition, with solid ZrN favoured", "525 to 575 °C": "self-limited growth, with solid ZrN favoured; a dose converts or removes nearly all of the main solid within reach, so the amounts may depend on that assumed depth", "600 °C": "self-limited growth; a dose converts or removes nearly all of the main solid within reach, so the amounts may depend on that assumed depth", "625 to 650 °C": "the cycles deposit an excess of the co-reactant's metal, off the film's composition; a dose converts or removes nearly all of the main solid within reach, so the amounts may depend on that assumed depth; the co-reactant by itself, from the clean face, goes on depositing its own metal"}, "rev-vdW-DF2, if a metal atom can join or leave the film with one halogen, as at a kink": {"50 to 125 °C": "no growth of ZrAl3, with solid ZrN favoured", "150 to 175 °C": "no growth of ZrAl3, with solid ZrC favoured", "200 °C": "self-limited growth, with solid ZrC favoured", "225 °C": "no growth of ZrAl3, with solid ZrC favoured", "250 °C": "no growth of ZrAl3, with solid ZrN favoured", "275 °C": "self-limited growth, with solid AlN favoured", "300 °C": "growth, with solid AlN favoured; the deposit rises steeply with a longer dose of Al(N(CH3)2)3, to several layers", "325 °C": "growth, off the film's composition, with solid AlN favoured; the deposit rises steeply with a longer dose of Al(N(CH3)2)3, to several layers", "350 °C": "the cycles deposit an excess of the co-reactant's metal, off the film's composition, with solid AlN favoured; a dose converts or removes nearly all of the main solid within reach, so the amounts may depend on that assumed depth; the co-reactant by itself, from the clean face, goes on depositing its own metal", "375 to 525 °C": "the equations couldn't be integrated", "550 to 575 °C": "the cycles deposit an excess of the co-reactant's metal, off the film's composition, with solid AlN favoured; a dose converts or removes nearly all of the main solid within reach, so the amounts may depend on that assumed depth; the co-reactant by itself, from the clean face, goes on depositing its own metal", "600 to 650 °C": "the cycles deposit an excess of the co-reactant's metal, off the film's composition; a dose converts or removes nearly all of the main solid within reach, so the amounts may depend on that assumed depth; the co-reactant by itself, from the clean face, goes on depositing its own metal"}}, "one_simulated_cycle": {"about": "Cycle 51 of rev-vdW-DF2's simulation at 275 °C, on each nm². Only the largest amounts are given.", "doses": [{"dose": "ZrBr4", "gases_given_off_less_taken_up": {"H2(g)": 0.46, "ZrBr4(g)": -0.42, "HCN(g)": 0.28, "AlBr3(g)": 0.25, "C2H2(g)": 0.047, "AlBr(g)": 0.04}, "left_after_its_purge": {"N*": 10, "C2H2*": 3.2, "Al*": 1.2, "Br*": 0.53, "C*": 0.53, "C2*": 0.45}, "change_in_solids": {"ZrAl3(s)": 0.32}}, {"dose": "Al(N(CH3)2)3", "gases_given_off_less_taken_up": {"CH3NCH2(g)": 18, "Al(N(CH3)2)3(g)": -16, "AlH(N(CH3)2)2(g)": 14, "H2(g)": 2.7, "[Al(N(CH3)2)3]2(g)": -0.23, "Al(N(CH3)2)2Br(g)": 0.18, "C2H2(g)": 0.17}, "left_after_its_purge": {"N*": 10, "C2H2*": 3.5, "Al*": 2.5, "CH2*": 0.64, "C*": 0.39, "CN*": 0.29}, "change_in_solids": {}}, {"dose": "H2", "gases_given_off_less_taken_up": {"H2(g)": -0.14, "HCN(g)": 0.13, "C2H4(g)": 0.055}, "left_after_its_purge": {"N*": 10, "C2H2*": 3.4, "Al*": 2.5, "CH2*": 0.67, "C*": 0.36, "CN*": 0.19}, "change_in_solids": {}}]}, "simulated_window_up_to_400_°C": {"rev-vdW-DF2": "none", "r²SCAN+rVV10": "none", "optB88-vdW": "none", "RPBE": "none", "agreement": "No functional has one.", "rev-vdW-DF2, if every adsorbate crowds every other": "none", "rev-vdW-DF2, if a metal atom can join or leave the film with one halogen, as at a kink": "none", "self-limited growth, without the window's other conditions": {"rev-vdW-DF2": "200 to 225 and 275 °C", "r²SCAN+rVV10": "250 and 350 °C", "optB88-vdW": "175 to 225 and 350 °C", "RPBE": "none"}}}